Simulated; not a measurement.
{"formula": "Y3ZrN4", "space_group": "Cmmm", "property": "surface energy and work function", "of": {"face": "(1 1 0)", "termination": "half a plane of Y, with 2 N at 1.45 Å beneath it as cut"}, "method": {"name": "r²SCAN on a slab", "program": "dft", "known_error": "In our r²SCAN tests, work functions were 0.2 eV too low on average and up to 0.7 (37 faces of 16 crystals), and five elements' mean surface energies within 21% of measurement; compounds' are untested."}, "notes": ["The surface stress is rough: in our test on one face of a metal, it went from 0.8 to 1.9 N/m with the mesh and the thickness.", "The cut leaves half of one plane on each side, and a face that ends in a whole plane can have very different values.", "The slab is bare and stoichiometric. A learned potential (PET-OMat) chose its cut and starting positions, from which r²SCAN relaxed it. A reconstruction may have been missed, and no other thickness was tried."], "structure": {"cell": {"a": 6.807, "b": 9.591, "c": 3.39}, "sites": [["Y", "2a", 0, 0, 0], ["Y", "4f", 0.25, 0.25, 0.5], ["Zr", "2b", 0.5, 0, 0], ["N", "4h", 0.2637, 0, 0.5], ["N", "4i", 0, 0.2587, 0]], "relaxed_in": "r²SCAN", "starting_structure": "a calculated one from the Alexandria database", "slab": {"atoms": 48, "thickness_A": 16.7, "surface_cell": {"a": 5.88, "b": 6.78, "gamma": 90.0}}}, "values": {"surface_energy_J_per_m2": 2.29, "work_function_eV": 3.31, "tensile_surface_stress_averaged_over_directions_N_per_m": 0.2, "outer_atoms_move_out_from_slab_middle_A": {"Y": -0.18}}, "ground_state": {"method": "r²SCAN", "program": "dft", "energy_above_hull_meV_per_atom": 6, "magnetic_order": "none"}, "notes_on_the_results": {"notes": ["The cut breaks 35.1 Y–Y (3.39 to 3.40 Å), 30.1 Y–N (2.40 to 2.48 Å) and 15.0 Y–Zr (3.39 to 3.40 Å) bonds per nm², for the two new faces together."]}, "run_times": {"this_property": ["The learned potential PET-OMat, first guess at the structure, which DFT may not use (8 atoms): 11 s on 4 vCPUs (AMD EPYC).", "The learned potential PET-OMat, screening and relaxations of candidate slabs, 3 runs (at most 112 atoms): from 35 s (1 face) to 81 s (13 faces) on 16 vCPUs, summing to 2.7 min.", "r²SCAN relaxation in a fixed cell, 2 runs (cell with vacuum, 6 steps): 42 s (24 atoms, 66 k-points) and 73 s (48 atoms, 42 k-points) on 16 vCPUs (AMD EPYC).", "r²SCAN single point, 3 runs: from 27 s (24 atoms, 128 k-points, cell with vacuum) to 81 s (48 atoms, 80 k-points, cell with vacuum) on 16 vCPUs (AMD EPYC), summing to 2.3 min.", "r²SCAN single point, 2 runs (8 atoms): 3 s (1,728 k-points) and 3 s (1,792 k-points) on one H100 GPU.", "r²SCAN single point (40 atoms, 64 k-points, cell with vacuum): 19 s on 16 vCPUs (AMD EPYC).", "r²SCAN relaxation in a fixed cell (40 atoms, 36 k-points, cell with vacuum, 6 steps): 21 s on 16 vCPUs (AMD EPYC).", "Together these used 2.0 vCPU-hours and 6 s of an H100.", "These runs were for 3 cuts of its faces together."]}}